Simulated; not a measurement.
{"formula": "BaW6O18", "space_group": "C2/m", "property": "orbital make-up of the electronic states", "method": {"name": "r²SCAN+U (U = 3 eV on W), with Löwdin's projections of the states", "program": "our DFT code", "known_error": "In our tests on eleven compounds of Cr to Ni, VASP's U, which acts on other orbitals than our DFT code's, gave the d states 1 to 9 points more of the valence edge, in one made the lowest empty state another band's, and moved the d states' centre up by up to 0.4 eV and the anion's p down by up to 0.6 in the five where those were compared, while another choice of orbitals often changes a share by 10 to 60% of itself."}, "notes": ["Our DFT code projects the states on free atoms' orbitals, made orthogonal by Löwdin's method, and our own script averages over energy, so counts and shares are approximate.", "A shell's centre is the mean energy of the middle 80% of its filled states, over all its element's atoms, and its marks are the means around their 10% and 90% points. Its count includes its share of the bonds, so a formally empty shell has one too.", "What a shell has below the lowest energy that is counted, as in the 2s bands of N, O and F, is left out, so its count can be short.", "Energies are from the Fermi level, and states are counted down to −12 eV, or −17 for Ba 5p. A shell may have gaps between its marks, so its centre is a mean and needn't be a level. Weight in a distant band can pull a mark far out, and the centre too.", "The U lowers the filled states of the shell that it acts on and raises the empty ones, so these figures depend on its size.", "Densities of states are of both spins, and are converged to about 5%, except beside narrow peaks and in dips. Those at the Fermi level are averaged over about 0.1 eV, so beside a steep edge they take in its tail.", "The rest of the states lies in shells that aren't named, such as most elements' outer s, or in no orbital, as between the atoms. Most metals' empty p shells aren't projected on, so their neighbours' counts and shares take in part of that weight.", "The empty d shell of Ba is projected on for the shares, and not for the counts.", "The d shell of Ba is wide enough to take in part of the neighbours' states, so its weight at the Fermi level can be too high.", "These states are calculated without spin–orbit coupling, which would split Ba 5p and W 5d."], "caution": "The crystal's structure or ground state is in some doubt; see the notes after the results.", "structure": {"cell": {"a": 20.036, "b": 7.624, "c": 8.838, "beta": 90.05}, "sites": [["Ba", "4i", 0.1262, 0, 0.0864], ["W", "8j", 0.0322, 0.253, 0.7947], ["W", "8j", 0.1245, 0.2516, 0.4344], ["W", "8j", 0.2188, 0.2503, 0.7931], ["O", "4e", 0.25, 0.25, 0], ["O", "4g", 0, 0.2598, 0], ["O", "4i", 0.0337, 0, 0.8169], ["O", "4i", 0.129, 0, 0.4218], ["O", "4i", 0.2135, 0, 0.8028], ["O", "4i", 0.2764, 0, 0.2033], ["O", "4i", 0.3798, 0, 0.5648], ["O", "4i", 0.4687, 0, 0.2148], ["O", "8j", 0.0576, 0.2405, 0.2767], ["O", "8j", 0.0607, 0.2379, 0.5913], ["O", "8j", 0.1253, 0.2561, 0.8549], ["O", "8j", 0.1894, 0.253, 0.5904], ["O", "8j", 0.1916, 0.2583, 0.2769]], "relaxed_in": "r²SCAN+U (U = 3 eV on W)", "starting_structure": "a calculated one from the Alexandria database"}, "values": {"filled_shells": {"Ba 5p": {"electrons_per_atom": 5.9, "centre_eV": -13.28, "lower_mark_eV": -13.4, "upper_mark_eV": -12.5}, "W 5d": {"electrons_per_atom": 3.1, "centre_eV": -6.5, "lower_mark_eV": -8.9, "upper_mark_eV": -2.4}, "O 2p": {"electrons_per_atom": 4.9, "centre_eV": -5.15, "lower_mark_eV": -8.1, "upper_mark_eV": -3.1}}, "states_at_the_fermi_level_per_eV_per_atom": 0.11, "mean_states_per_eV_per_atom_in_ranges_from_the_fermi_level": {"−1.5 to 0 eV": 0.053, "−0.3 to 0 eV": 0.11, "0 to 0.3 eV": 0.15, "0 to 1.5 eV": 0.28}, "shares_at_the_fermi_level_percent": {"W 5d": 80, "O 2p": 18, "the rest": 2}, "states_at_the_fermi_level_per_eV_per_atom_of_its_element": {"Ba 5d": 0.008, "W 5d": 0.38, "O 2p": 0.029}}, "ground_state": {"method": "r²SCAN+U", "program": "our DFT code", "energy_above_hull_meV_per_atom": 1, "magnetic_order": "none"}, "notes_on_the_results": {"notes": ["Within 1.5 eV of the Fermi level the density of states, per eV and atom and averaged over about 0.1 eV, is highest (0.44) at +0.65 eV. Unaveraged, it is under 0.002, as in a gap or a very light band, from about −2.34 to −0.89 eV.", "The remaining notes are on the crystal's structure and ground state.", "Learned potentials relaxed some other structures of this formula and put them higher, and DFT didn't calculate them, so one may still be lower.", "The ground state's Fermi level lies about 0.9 eV above a gap of about 1.5 eV, with 4 electrons between them for every 50 atoms.", "The crystal comes out as a metal with its U, which suits insulators: a U favours moments, and an order of charges or orbitals that would open a gap can be missed."]}, "run_times": {"this_property": ["Our DFT code, r²SCAN+U single point with density of states, 2 runs (50 atoms, 100 k-points, 648-point k-mesh for the density of states): 7.4 to 7.7 min each on 16 vCPUs (Intel Xeon).", "Of these, the runs added for the analysis of the shells (methods run: r²SCAN+U) used 2.0 vCPU-hours.", "Of these, the runs added for the analysis of the Fermi level (methods run: r²SCAN+U) used 2.1 vCPU-hours.", "A calculation may also rest on runs that weren't added for it."]}}